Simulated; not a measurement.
{"formula": "Be2B", "space_group": "Fm-3m", "property": "the elastic constants, and the bulk, shear and Young's moduli", "method": {"name": "small strains, starting from the crystal as relaxed in PBE+D3", "program": "our DFT code", "run_in": "PBE+D3", "as_run": ["Our DFT code strained the relaxed crystal, in PBE+D3."], "in_general": "The cell is strained slightly along each independent direction, its atoms are relaxed, and the elastic constants are read from the stresses, in the ground state's own method and magnetic order. The moduli are Hill's means for a dense polycrystal at 0 K. They say how a perfect crystal gives at first, and nothing of when it yields or breaks. Our DFT code, VASP or ABINIT gives the forces and stresses, and our own scripts fit the constants to them. Outside our DFT code they also relax the atoms, and they correct VASP's stress for its cutoff."}, "notes": ["Our DFT code strained the relaxed crystal, in PBE+D3."], "values": {"bulk_modulus_in_GPa": 156, "shear_modulus_in_GPa": 119, "Young's_modulus_in_GPa": 285}, "structure": {"cell": {"a": 4.506}, "sites": [["Be", "8c", 0.25, 0.25, 0.25], ["B", "4a", 0, 0, 0]], "relaxed_in": "PBE+D3", "starting_structure": "a measured one from the Crystallography Open Database"}, "notes_on_the_results": {"notes": ["Elastic constants in GPa (atoms relaxed under strains of about 2%): C₁₁ = 277, C₁₂ = 95.5, C₄₄ = 143.", "A polycrystal, by Hill's mean: bulk modulus 156 GPa, shear modulus 119 GPa, Young's modulus 285 GPa, Poisson's ratio 0.20."]}, "run_times": {"this_calculation": ["Our DFT code, PBE+D3 relaxation in a fixed cell for the elastic constants, 2 runs (3 atoms, 23×23×23 k-mesh, 3 steps): 6 to 7 s each on 16 vCPUs (Intel Xeon)."]}}